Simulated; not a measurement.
{"formula": "CaC2O2N2", "space_group": "R3c", "property": "spontaneous polarisation and its reversal", "method": {"name": "r²SCAN, by the Berry phase along a path from a relaxed non-polar structure, at 0 K", "program": "The DFT code, with our own scripts for that structure, the path, the branch and the barrier", "known_error": "In our tests on 22 ferroelectric phases, the polarisation at 0 K was typically 28% from the one measured at finite temperature and usually too high, by half or more in all five with barriers under 5 meV per atom. At worst it was 6.6 times the measured one in SrBi₂Ta₂O₉ and 3.5 times in Sn₂P₂S₆, or 1.9 and 2.3 times other published values, which we took up only after seeing those misses. No measurement tests the barrier or the field."}, "notes": ["The polarisation is the change from the reference, a non-polar structure halfway to the reversed crystal, on the one branch that the Berry phase follows over 7 points of a path from there to the crystal, which are interpolated and not relaxed. It is the charge that this route carries, and one that moves other atoms, or turns whole molecules, can give another size or the opposite sign.", "The reference was relaxed with its symmetry held, and is given with its own axes, origin and order of sites.", "The reference is the top of the path. Another route could be easier.", "The ideal field comes from the path's steepest slope of the energy against the polarisation, with the whole crystal turning over at once. Real crystals switch at far lower fields, by moving the walls between domains, if they don't break down first.", "The remaining notes are on the crystal's structure and ground state.", "The gap in r²SCAN is typically 20 to 30% too narrow, by our tests."], "caution": "Some of these results are doubtful; see the notes after them.", "values": {"spontaneous_polarisation_μC_per_cm2": 6.6, "switching_barrier_upper_bound_meV_per_atom": 19.7, "polar_well_depth_upper_bound_meV_per_atom": 19.7, "ideal_switching_field_upper_bound_MV_per_cm": 68.8, "its_components_along_the_axes_μC_per_cm2": {"c": -6.6}, "quanta_between_branches_μC_per_cm2": {"c": 41.9}, "shifts_along_the_polarisation_Å": {"Ca": 0.16, "C1": 0.04, "C2": -0.03, "O1": 0.09, "O2": -0.09, "N1": 0.01, "N2": -0.01}, "reference_band_gap_eV": 4.67, "reference_energy_above_the_crystal_meV_per_atom": 19.7, "reference_structure": {"space_group": "R-3c", "cell": {"a": 11.657, "c": 11.905}, "sites": [["Ca", "18e", 0.3552, 0, 0.25], ["C", "36f", 0.023, 0.1236, 0.3824], ["O", "36f", 0.046, 0.2429, 0.3923], ["N", "36f", 0.0239, 0.1276, 0.6204]]}}, "structure": {"cell": {"a": 11.503, "c": 12.074}, "sites": [["Ca", "18b", 0.0063, 0.3585, 0], ["C", "18b", 0.122, 0.0158, 0.1428], ["C", "18b", 0.1307, 0.0441, 0.883], ["O", "18b", 0.1261, 0.4242, 0.8152], ["O", "18b", 0.1663, 0.4086, 0.5448], ["N", "18b", 0.0165, 0.1263, 0.6417], ["N", "18b", 0.0461, 0.1353, 0.3842]], "relaxed_in": "r²SCAN", "starting_structure": "a calculated one from the Materials Project"}, "ground_state": {"method": "r²SCAN", "program": "dft", "energy_above_hull_meV_per_atom": 6, "magnetic_order": "none"}, "notes_on_the_results": {"notes": ["The shifts of the crystal's sites run from the reference to the crystal, and are measured from the mean of the O atoms. The largest shift in any direction is 0.82 Å, of O.", "The path has a gap at every point that was calculated.", "The search went on to far references, which take a large shear, or a shift of over 1.2 Å for some atom or 0.56 Å as a root mean square. Their paths' values are printed only for comparison, since a real crystal may well not switch by so long a route.", "A far one, in space group R-3c, lies 19.7 meV per atom above the crystal. Its unrelaxed path's barrier is 393 meV per atom, and it carries 35.3 μC/cm²."]}, "run_times": {"this_property": ["r²SCAN relaxation, 4 runs (42 atoms): from 10 s (18 k-points, 2 steps) to 42 s (24 k-points, 19 steps) on 16 vCPUs (AMD EPYC), summing to 86 s.", "r²SCAN single point, 3 runs (42 atoms): from 11 s (100 k-points) to 19 s (75 k-points) on 16 vCPUs (AMD EPYC), summing to 42 s.", "r²SCAN single point with band energies, 2 runs (42 atoms, 3×3×3 k-mesh, bands at 23 k-points): 10 to 14 s each on 16 vCPUs (AMD EPYC).", "r²SCAN single point with band energies, 2 runs (42 atoms, 3×3×3 k-mesh, bands at 3 k-points): 15 s each on 4 vCPUs (AMD EPYC).", "r²SCAN single point with Berry-phase polarisation, 17 runs (42 atoms, 4×4×4 k-mesh): 45 to 85 s each on 16 vCPUs (AMD EPYC), summing to 18 min.", "The learned potential PET-OMat, screening of polarisation-switching paths (42 atoms, 2 paths): 33 s on 4 vCPUs (AMD EPYC).", "Together these used 5.5 vCPU-hours."]}}